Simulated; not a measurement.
{"formula": "Ga4SbAs3", "space_group": "P-43m", "property": "point defect", "of": {"defect": "interstitial Sb"}, "method": {"name": "HSE06 supercell at one k-point, with the atoms relaxed from where r²SCAN+rVV10 left them after a search in PBEsol, and corrected for its size, with r²SCAN+rVV10's changes of energy in a larger supercell of 96 atoms", "program": "VASP 6.6.1, with our DFT code for the band gap and the permittivities, and pydefect 0.10.1 for the correction", "known_error": "This sort of defect wasn't checked systematically, but donors' levels deeper than 0.1 eV were 0.3 eV from measured ones on average, and anion vacancies' 0.5 eV; those tests had no larger supercell and no relaxation in the hybrid."}, "notes": ["Charges from +3 to −3 were calculated, in a supercell of 48 atoms whose images lie 10.0 Å apart. There, at one mean-value k-point, away from Γ, VASP relaxed 49 defect structures with PBEsol, and then, with r²SCAN+rVV10, the best at each charge that the defect held. A relaxation stops, often at its first step in the second functional, once it is predicted to gain under 4 meV more in the first or 8 meV in the second, and that gain is counted. One that runs out of steps may have up to 50 meV left. The size correction (after Kumagai and Oba) uses a static permittivity of 13.4, from our DFT code's perturbation theory with r²SCAN. That functional gives this crystal a direct gap of only 0.49 eV, so the permittivity is a rough one, from a coarse k-mesh that avoids the points of high symmetry.", "The remaining notes are on the crystal's structure and ground state.", "With spin–orbit coupling a gap in r²SCAN+rVV10 is usually too narrow, so it needn't be nearer the real one than the gap without."], "caution": "Some of these results are doubtful; see the notes after them.", "values": {"host_band_gap_eV": 0.84}, "structure": {"cell": {"a": 5.764}, "sites": [["Ga", "4e", 0.2584, 0.2584, 0.2584], ["Sb", "1a", 0, 0, 0], ["As", "3c", 0, 0.5, 0.5]], "relaxed_in": "r²SCAN+rVV10", "starting_structure": "an ordered model of a disordered alloy, made by putting other elements into a structure from the Materials Project or the Crystallography Open Database and relaxing it with the learned potential PET-OMat"}, "ground_state": {"method": "r²SCAN+rVV10", "program": "our DFT code", "energy_above_hull_meV_per_atom": 29, "magnetic_order": "none"}, "notes_on_the_results": {"notes": ["VASP then relaxed the perfect cell and eight of the defect's structures in HSE06, on the same lattice but without dispersion forces. The perfect cell's atoms moved by up to 0.01 Å, which gained 0.00 eV, and the defect's structures were given the same moves beforehand. The valence-band top is the perfect cell's highest level, moved by r²SCAN's step from its k-point to the true top. The gap of 0.84 eV is HSE06's by our DFT code on r²SCAN's structure, plus the 0.01 eV by which relaxing widened it at the cell's k-point. These values leave out spin–orbit coupling, which narrows the ground state's gap by 0.14 eV.", "With r²SCAN+rVV10, VASP also relaxed the states that are stable or nearly so in a larger supercell, of 96 atoms whose images lie 14.1 Å apart, and corrected them likewise. That changed their energies by −0.07 eV at +2, −0.05 eV at +1, +0.12 eV at 0 and +0.16 eV at −1. HSE06 wasn't run in that cell, and its energies at those charges are given the same changes. A still larger cell might move a level by up to as much again, either way.", "As the Fermi level rises through the gap, the defect's charge goes from +1 to 0, then −1. (+1/0) lies 0.74 eV above the valence-band top and 0.10 eV below the conduction-band bottom. (0/−1) lies 0.78 eV above the valence-band top and 0.06 eV below the conduction-band bottom.", "Counting from the valence-band top, the study from r²SCAN+rVV10's energies, in HSE06's gap of 0.83 eV on r²SCAN's structure, has (+1/0) at 0.52 eV; (0/−1) at 0.68 eV.", "At a charge of −1, it has 2 Ga at 2.51 Å and 1 As at 2.50 Å, and one As atom has moved 1.5 Å away from it. At a charge of 0, with one unpaired electron and 53% of the atoms' spin on one Sb, it has 1 As at 2.47 Å and 2 Ga at 2.55 Å, and one As atom has moved 1.5 Å away from it. At a charge of +1, it has 1 As at 2.53 Å and 3 Ga at 2.57 to 2.63 Å, and one As atom has moved 2.1 Å away from it.", "At a charge of +3 it can rearrange, but the best such structure that was found misses being stable by 0.28 eV where it comes nearest: it has 4 Ga at 2.84 Å, 4 As at 2.85 to 2.92 Å and 2 Sb at 2.97 Å.", "The defect's own relaxation in HSE06 gained 0.01 eV at +3, 0.01 eV at +2, 0.01 eV at +1, 0.06 eV at 0, 0.01 eV at −1, 0.09 eV at −2 and 0.02 eV at −3.", "Each charge's spin was chosen in PBEsol, at a k-point that splits degenerate levels, so a higher one may be the true one. Only its likeliest places were calculated, so a lower one may have been missed. At a charge of +1 it has pushed one As so far that it may have taken that atom's site, and left that atom as the interstitial. The two may then cost less apart. Only the nearest neighbours are listed, so longer bonds may be left out.", "The charge 0 is stable by only 0.02 eV, which is within this method's error, so it may not be stable at all. The level (0/−1) lies so near the conduction-band bottom that the charge −1 may not be stable.", "The remaining notes are on the crystal's structure and ground state.", "In r²SCAN+rVV10, a gap as narrow as this crystal's is often half the real one, or less."]}, "run_times": {"this_property": ["Our DFT code, r²SCAN single point, 2 runs (8 atoms): 6 s (54 k-points) and 8 s (256 k-points) on 4 vCPUs (AMD EPYC).", "Our DFT code, r²SCAN single point with band energies, 3 runs (8 atoms): from 4 s (5×5×5 k-mesh, bands at 4 k-points) to 14 s (128 k-points, bands at 48 k-points) on 4 vCPUs (AMD EPYC), summing to 25 s.", "Our DFT code, HSE06 single point with band energies (8 atoms, 5×5×5 k-mesh, bands at 1 k-point): 26 s on 16 vCPUs (AMD EPYC).", "Our DFT code, r²SCAN DFPT permittivity and Born charges with their ground state (8 atoms, 54 k-points): 3.7 min on 4 vCPUs (Intel Xeon Platinum 8259CL).", "Our DFT code, r²SCAN DFPT Γ-point phonons with their ground state (8 atoms, 54 k-points): 6.3 min on 4 vCPUs (AMD EPYC 9R45).", "pydefect, finite-size charge corrections, 66 runs: 2 to 3 s each on 4 vCPUs, summing to 2.5 min.", "Its runs, timed or not, include those on the perfect crystal, and the semilocal search for the defect's structures."]}}